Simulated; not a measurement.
{"formula": "LaNiSb2", "space_group": "P4/nmm", "property": "surface energy and work function", "of": {"face": "(1 0 0)", "termination": "LaNiSb2, with LaNiSb2 at 2.21 Å beneath it as cut"}, "method": {"name": "r²SCAN on a slab", "program": "dft", "known_error": "In our r²SCAN tests, work functions were 0.2 eV too low on average and up to 0.7 (37 faces of 16 crystals), and five elements' mean surface energies within 21% of measurement; compounds' are untested."}, "notes": ["The slab has no spin, so any moment that Ni would take up at the face is left out.", "The surface stress is rough: in our test on one face of a metal, it went from 0.8 to 1.9 N/m with the mesh and the thickness.", "The cut breaks 13.5 La–Sb (3.35 to 3.41 Å), 4.5 La–Ni (3.30 Å), 4.5 Ni–Sb (2.54 Å) and 4.5 Sb–Sb (3.13 Å) bonds per nm², besides 4.5 Ni–Ni (3.13 Å) contacts, for the two new faces together.", "The slab is bare and stoichiometric. A learned potential (PET-OMat) chose its cut and starting positions, from which r²SCAN relaxed it. A reconstruction may have been missed, and no other thickness was tried.", "The values leave out spin–orbit coupling."], "values": {"surface_energy_J_per_m2": 0.83, "work_function_eV": 3.76, "tensile_surface_stress_averaged_over_directions_N_per_m": 1.0, "outer_atoms_move_out_from_slab_middle_A": {"La": -0.12, "Ni": -0.37, "Sb": {"least": -0.07, "greatest": 0.33}}}, "structure": {"origin_choice": 2, "cell": {"a": 4.421, "c": 10.089}, "sites": [["La", "2c", 0.25, 0.25, 0.2426], ["Ni", "2a", 0.75, 0.25, 0], ["Sb", "2b", 0.75, 0.25, 0.5], ["Sb", "2c", 0.25, 0.25, 0.8765]], "relaxed_in": "r²SCAN", "starting_structure": "a calculated one from the Materials Project", "slab": {"atoms": 24, "thickness_A": 13.3, "surface_cell": {"a": 4.42, "b": 10.09, "gamma": 90.0}}}, "ground_state": {"method": "r²SCAN", "program": "dft", "energy_above_hull_meV_per_atom": 43, "magnetic_order": "none"}, "run_times": {"this_property": ["The learned potential PET-OMat, first guess at the structure, which DFT may not use (8 atoms): 10 s on 4 vCPUs (AMD EPYC).", "The learned potential PET-OMat, screening and relaxations of candidate slabs, 3 runs (at most 112 atoms): from 26 s (1 face) to 4.8 min (12 faces) on 16 vCPUs, summing to 6.3 min.", "r²SCAN relaxation in a fixed cell, 4 runs (cell with vacuum): from 21 s (16 atoms, 81 k-points, 5 steps) to 85 s (32 atoms, 45 k-points, 6 steps) on 16 vCPUs (AMD EPYC), summing to 3.5 min.", "r²SCAN single point, 5 runs: from 17 s (16 atoms, 169 k-points, cell with vacuum) to 55 s (32 atoms, 91 k-points, cell with vacuum) on 16 vCPUs (AMD EPYC), summing to 2.9 min.", "r²SCAN single point, 3 runs (8 atoms): from 23 s (1,183 k-points) to 55 s (1,105 k-points) on 4 vCPUs (AMD EPYC), summing to 2.2 min.", "Together these used 3.6 vCPU-hours.", "These runs were for 4 cuts of its faces together."]}}